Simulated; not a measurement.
{"formula": "TiNiAs", "space_group": "P-62m", "property": "altermagnetism and spin splitting", "method": {"name": "r²SCAN", "program": "dft", "known_error": "Its classing of a given order agreed with a second analysis for all 137 antiferromagnets in our tests, so it is as sure as the calculated order and structure."}, "notes": ["The remaining notes are on the crystal's structure and ground state.", "r²SCAN can give a metal moments that are too large, or that the real one lacks, and can choose the wrong order."], "caution": "The crystal's structure or ground state is in some doubt; see the notes after the results.", "values": {"is_altermagnet": false, "largest_spin_moment_within_a_sphere_μB": 0.59}, "structure": {"cell": {"a": 6.173, "c": 3.737}, "sites": [["Ti", "3f", 0.417, 0, 0], ["Ni", "3g", 0.7494, 0, 0.5], ["As", "1a", 0, 0, 0], ["As", "2d", "1/3", "2/3", 0.5]], "relaxed_in": "r²SCAN", "starting_structure": "a calculated one from the Open Quantum Materials Database"}, "ground_state": {"method": "r²SCAN", "program": "dft", "energy_above_hull_meV_per_atom": 22, "magnetic_order": "antiferromagnetic"}, "notes_on_the_results": {"notes": ["In the calculated order, spins are parallel out to 3.21 Å, and opposed in all of the Ti–Ti pairs at 3.74 Å and in none at 4.46 Å. The real crystal's pattern can be another.", "It isn't an altermagnet, since a translation takes one spin's atoms to the other's, which makes the two spins' bands the same at every k-point. None of the orders that were searched is one.", "The remaining notes are on the crystal's structure and ground state.", "The crystal lies 22 meV per atom above another structure of this formula, one from the Materials Project in space group Pnma.", "The ground state's bands, in r²SCAN, touch or overlap only slightly, and that functional can close a real gap."]}}